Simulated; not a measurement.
{"formula": "C9H8ClNO3", "space_group": "P-1", "property": "effective masses", "method": {"name": "r²SCAN+rVV10 without spin–orbit coupling or phonons, as the bare bands' conductivity masses, averaged over each edge's carriers at 300 K", "program": "The DFT code and BoltzTraP2 26.3.1"}, "notes": ["A carrier's mass is the harmonic mean over directions.", "The distance to the next band is the least at one k-point, among the states within 0.1 eV of the edge.", "Coordinates of k are in the reciprocal axes of the conventional cell.", "The remaining notes are on the crystal's structure and ground state.", "In a crystal of molecules, the gap in r²SCAN+rVV10 was typically 35 to 45% narrower than by G₀W₀ in our tests."], "values": {"electron_mass_mₑ": 5.7, "electron_masses_by_direction_mₑ": {"at 2° from [110]": 3.0, "at 4° from the normal to the ab plane": 7.5, "at 4° from [1−10]": 16}, "electron_density_of_states_mass_mₑ": 5.9, "effective_density_of_conduction_states_at_300_K_per_cm3": 3.6e+20, "conduction_bottom_at": "near k = (0.38, −0.37, 0)", "distance_to_the_next_conduction_band_eV": 0.11, "hole_mass_mₑ": 6.7, "hole_masses_by_direction_mₑ": {"at 6° from [110]": 3.5, "at 12° from [101]": 7.3, "at 20° from [1−10]": 37}, "hole_density_of_states_mass_mₑ": 6.2, "effective_density_of_valence_states_at_300_K_per_cm3": 3.8e+20, "valence_top_at": "zone-boundary point k = (0.5, 0, −0.5)", "distance_to_the_next_valence_band_eV": 0.2}, "structure": {"cell": {"a": 6.787, "b": 7.27, "c": 10.597, "alpha": 98.09, "beta": 92.6, "gamma": 118.2}, "sites": [["C", "2i", 0.008, 0.137, 0.3167], ["C", "2i", 0.069, 0.2459, 0.443], ["C", "2i", 0.1331, 0.0484, 0.2624], ["C", "2i", 0.2568, 0.2671, 0.5165], ["C", "2i", 0.299, 0.521, 0.0893], ["C", "2i", 0.3221, 0.3771, 0.6506], ["C", "2i", 0.3218, 0.07, 0.3351], ["C", "2i", 0.3842, 0.1789, 0.4608], ["C", "2i", 0.3931, 0.737, 0.0524], ["H", "2i", 0.0313, 0.6878, 0.5152], ["H", "2i", 0.083, 0.9616, 0.1643], ["H", "2i", 0.141, 0.8827, 0.7387], ["H", "2i", 0.1581, 0.4927, 0.144], ["H", "2i", 0.2388, 0.4014, 0.0014], ["H", "2i", 0.3068, 0.9187, 0.9793], ["H", "2i", 0.4211, 0.0013, 0.2938], ["H", "2i", 0.4685, 0.803, 0.4827], ["O", "2i", 0.236, 0.7748, 0.0068], ["O", "2i", 0.4039, 0.1387, 0.9355], ["O", "2i", 0.467, 0.4987, 0.158], ["N", "2i", 0.4875, 0.3863, 0.7187], ["Cl", "2i", 0.1668, 0.4935, 0.7146]], "relaxed_in": "r²SCAN+rVV10", "starting_structure": "a measured one from the Crystallography Open Database"}, "ground_state": {"method": "r²SCAN+rVV10", "program": "dft", "energy_above_hull_meV_per_atom": 342, "magnetic_order": "none"}, "notes_on_the_results": {"on_the_method": {"known_error": "We have no test on crystals of molecules or on bands as narrow as its electrons' and holes', whose masses depend strongly on the functional, and whose real carriers often hop as small polarons."}}, "run_times": {"this_property": ["r²SCAN+rVV10 single point with band energies, 5 runs (44 atoms, 24 k-points): from 7 s (bands at 1 k-point) to 40 s (bands at 320 k-points) on 16 vCPUs, summing to 1.9 min.", "BoltzTraP2, band interpolation and Boltzmann transport (44 atoms, 4 bands, 329 irreducible k-points): 3 s on 4 vCPUs (AMD EPYC).", "Together these used 30 vCPU-minutes."]}}